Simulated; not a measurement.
{"formula": "ScAu6In", "space_group": "C2/m", "property": "orbital make-up of the electronic states", "method": {"name": "r²SCAN, with Löwdin's projections of the states", "program": "our DFT code", "known_error": "In our tests on 61 crystals, our DFT code and VASP agreed within 0.05 eV on a centre and 1 point on a share nine times in ten, but another choice of orbitals often changes a share by 10 to 60% of itself, and typically moves a centre by 0.1 eV, or by 0.3 for an early metal's d and 0.7 for a metal's p."}, "notes": ["Our DFT code projects the states on free atoms' orbitals, made orthogonal by Löwdin's method, and our own script averages over energy, so counts and shares are approximate.", "A shell's centre is the mean energy of the middle 80% of its filled states, over all its element's atoms, and its marks are the means around their 10% and 90% points. Its count includes its share of the bonds, so a formally empty shell has one too.", "Energies are from the Fermi level, and states are counted down to −12 eV, or −17 for Sc 3d, In 5s and In 5p. A shell may have gaps between its marks, so its centre is a mean and needn't be a level. Weight in a distant band can pull a mark far out, and the centre too.", "Densities of states are of both spins, and are converged to about 5%, except beside narrow peaks and in dips. Those at the Fermi level are averaged over about 0.1 eV, so beside a steep edge they take in its tail.", "The rest of the states lies in shells that aren't named, such as most elements' outer s, or in no orbital, as between the atoms. Most metals' empty p shells aren't projected on, so their neighbours' counts and shares take in part of that weight.", "The d shell of Sc is wide enough to take in part of the neighbours' states, so its weight in the filled states and at the Fermi level can be too high.", "These states are calculated without spin–orbit coupling, which would split Au 5d and In 5p."], "values": {"filled_shells": {"Sc 3d": {"electrons_per_atom": 1.9, "centre_eV": -2.91, "lower_mark_eV": -6.5, "upper_mark_eV": -0.3}, "Au 5d": {"electrons_per_atom": 9.7, "centre_eV": -4.76, "lower_mark_eV": -6.4, "upper_mark_eV": -3.0}, "In 5s": {"electrons_per_atom": 1.4, "centre_eV": -6.02, "lower_mark_eV": -9.2, "upper_mark_eV": -0.9}, "In 5p": {"electrons_per_atom": 2.5, "centre_eV": -4.1, "lower_mark_eV": -7.6, "upper_mark_eV": -0.5}}, "states_at_the_fermi_level_per_eV_per_atom": 0.32, "mean_states_per_eV_per_atom_in_ranges_from_the_fermi_level": {"−1.5 to 0 eV": 0.34, "−0.3 to 0 eV": 0.36, "0 to 0.3 eV": 0.28, "0 to 1.5 eV": 0.37}, "shares_at_the_fermi_level_percent": {"Sc 3d": 27, "Au 5d": 18, "In 5p": 15, "In 5s": 5, "the rest": 35}, "states_at_the_fermi_level_per_eV_per_atom_of_its_element": {"Sc 3d": 0.69, "Au 5d": 0.076, "In 5s": 0.12, "In 5p": 0.4}}, "structure": {"cell": {"a": 9.339, "b": 4.173, "c": 8.264, "beta": 115.55}, "sites": [["Sc", "2a", 0, 0, 0], ["Au", "4i", 0.242, 0, 0.3677], ["Au", "4i", 0.2576, 0, 0.8816], ["Au", "4i", 0.4975, 0, 0.2482], ["In", "2c", 0, 0, 0.5]], "relaxed_in": "r²SCAN", "starting_structure": "a calculated one from the Alexandria database"}, "ground_state": {"method": "r²SCAN", "program": "our DFT code", "energy_above_hull_meV_per_atom": 29, "magnetic_order": "none"}, "notes_on_the_results": {"notes": ["Within 1.5 eV of the Fermi level the density of states, per eV and atom and averaged over about 0.1 eV, is highest (0.69) at the upper end of that range. Within 1.5 eV of the Fermi level it is lowest (0.20) at +0.55 eV."]}, "run_times": {"this_property": ["Our DFT code, r²SCAN single point with density of states (8 atoms, 10×10×10 k-mesh, 18×18×18 k-mesh for the density of states): 88 s on 16 vCPUs (AMD EPYC)."]}}